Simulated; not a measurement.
{"formula": "PdIr2O6", "space_group": "P321", "property": "band gap", "method": {"name": "HSE06, without phonons or spin–orbit coupling", "program": "dft", "known_error": "In our one test on a magnet of a 4d or 5d metal HSE06's gap was about 2 eV wider than the measured one, and in 44 magnetic insulators of 3d metals it missed by 0.7 eV on average."}, "notes": ["The least direct gap is taken within one spin.", "HSE06's band edges were sought on its k-mesh, at points where the ground state's bands lie at or near their edges, and where its own levels pointed to a narrower gap. So a place that symmetry doesn't fix is usually taken from those bands, and is only rough.", "HSE06 with spin–orbit coupling isn't set up here for magnets.", "Spin–orbit coupling, which is left out, may change this gap.", "An atomic sphere holds only a third to three quarters of a 4d or 5d ion's spin.", "Coordinates of k are in the reciprocal axes of the conventional cell.", "The remaining notes are on the crystal's structure and ground state.", "The magnetic orders were compared without spin–orbit coupling, which is strong on Ir, and can change which is lowest.", "r²SCAN can choose the wrong magnetic order, or give one to a crystal that really has none."], "caution": "Some of these results are doubtful; see the notes after them.", "values": {"band_gap_eV": 1.05, "gap_type": "indirect", "valence_top_at": "near k = (0.03, 0, 0.35)", "conduction_bottom_at": "M", "least_direct_gap_eV": 1.11, "least_direct_gap_at": "near k = (0.06, 0, 0.29)", "band_gap_with_spin_orbit_eV": null, "sizes_of_the_largest_moments_within_atomic_spheres_μB": {"Ir": 0.46, "O": 0.15}}, "structure": {"cell": {"a": 8.733, "c": 4.283}, "sites": [["Pd", "1a", 0, 0, 0], ["Pd", "2d", "1/3", "2/3", 0.4941], ["Ir", "3e", 0.3505, 0, 0], ["Ir", "3f", 0.6845, 0, 0.5], ["O", "6g", 0.1027, 0.2242, 0.2403], ["O", "6g", 0.1099, 0.5761, 0.2458], ["O", "6g", 0.2121, 0.4415, 0.7381]], "relaxed_in": "r²SCAN", "starting_structure": "a calculated one from the Alexandria database"}, "ground_state": {"method": "r²SCAN", "program": "dft", "energy_above_hull_meV_per_atom": 65, "band_gap_eV": 0.12, "band_gap_with_spin_orbit_eV": 0.0, "magnetic_order": "ferrimagnetic"}, "notes_on_the_results": {"notes": ["Both edges belong to the spin of the positive moments.", "HSE06 can hold up moments and open a false gap in a compound of a 4d or 5d metal that is really a metal, as many ruthenates and molybdates are."]}, "run_times": {"this_property": ["HSE06 single point with band energies, 3 runs (27 atoms, 32 k-points, spin-polarised): from 5.6 min (bands at 15 k-points) to 7.7 min (bands at 14 k-points) on 16 vCPUs (Intel Xeon), summing to 19 min."]}}